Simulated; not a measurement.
{"formula": "TaPd14Cu", "space_group": "P4/mmm", "property": "electric field gradients and quadrupole couplings", "method": {"name": "r²SCAN", "program": "our DFT code", "known_error": "In our tests on 74 crystals, 83 quadrupole couplings of various elements lay typically 10% from the measured ones, and within 25% four times in five, though small ones can be far off."}, "notes": ["The gradients are for atoms at rest. Vzz is the tensor's principal value of largest size. A coupling is the size of eQVzz/h, for the isotope's tabulated quadrupole moment Q (Stone, IAEA, INDC(NDS)-0833, 2021). A site's number counts its element's sites in the structure's order.", "Spin–orbit coupling is left out, which can move the gradients at and beside Ta. In our tests it moved some heavy elements' by next to nothing, and Bi's in Bi₂Se₃ by over half."], "caution": "Some of these results are doubtful; see the notes after them.", "structure": {"cell": {"a": 5.55, "c": 7.711}, "sites": [["Ta", "1a", 0, 0, 0], ["Pd", "1b", 0, 0, 0.5], ["Pd", "1d", 0.5, 0.5, 0.5], ["Pd", "2e", 0, 0.5, 0.5], ["Pd", "2f", 0, 0.5, 0], ["Pd", "8r", 0.2487, 0.2487, 0.2424], ["Cu", "1c", 0.5, 0.5, 0]], "relaxed_in": "r²SCAN", "starting_structure": "a calculated one from the Alexandria database"}, "values": {"sites": {"Ta": {"Vzz_1e21_V_per_m2": -5.07, "asymmetry": 0.0, "isotope": "181Ta", "quadrupole_coupling_size_MHz": 388, "highest_NQR_line_MHz": 83.2}, "Pd1": {"Vzz_1e21_V_per_m2": -1.48, "asymmetry": 0.0, "isotope": "105Pd", "quadrupole_coupling_size_MHz": 23.6, "highest_NQR_line_MHz": 7.08}, "Pd2": {"Vzz_1e21_V_per_m2": -2.82, "asymmetry": 0.0, "isotope": "105Pd", "quadrupole_coupling_size_MHz": 45.0, "highest_NQR_line_MHz": 13.5}, "Pd3": {"Vzz_1e21_V_per_m2": -1.29, "asymmetry": 0.8, "isotope": "105Pd", "quadrupole_coupling_size_MHz": 20.6, "highest_NQR_line_MHz": 5.62}, "Pd4": {"Vzz_1e21_V_per_m2": 7.32, "asymmetry": 0.11, "isotope": "105Pd", "quadrupole_coupling_size_MHz": 117, "highest_NQR_line_MHz": 34.9}, "Pd5": {"Vzz_1e21_V_per_m2": 5.19, "asymmetry": 0.23, "isotope": "105Pd", "quadrupole_coupling_size_MHz": 82.8, "highest_NQR_line_MHz": 24.6}, "Cu": {"Vzz_1e21_V_per_m2": 1.1, "asymmetry": 0.0, "Vzz_axis": "along c", "isotope": "63Cu", "quadrupole_coupling_size_MHz": 5.85, "highest_NQR_line_MHz": 2.92}}}, "ground_state": {"method": "r²SCAN", "program": "our DFT code", "energy_above_hull_meV_per_atom": 21, "magnetic_order": "none"}, "notes_on_the_results": {"notes": ["By Löwdin's projections, Cu's d orbitals hold 9.76 electrons, and dxy + dx²−y² − (dxz + dyz)/2 − dz² is +0.02, with z along the axis of Vzz. These counts move charge from anions to cations, so they compare only between sites with like neighbours, and to about 0.03 electron. A positive imbalance makes Vzz more positive, but uneven p orbitals, which aren't counted, often outweigh it.", "The gradient at Pd1, Pd2, Pd3, Pd4 and Pd5 is what is left of large parts that cancel. In our repeats of gradients over 0.3 × 10²¹ V/m² that passed our other checks, our DFT code's and VASP's sizes differed by over a quarter at 3 of 36 sites of Pd and 12 of 55 of Pt.", "At Ta, Pd1, Pd2, Pd3, Pd4 and Pd5, a coarser mesh of k-points may change the gradient by up to a quarter, or by 0.04 × 10²¹ V/m² where it is small."]}, "run_times": {"this_property": ["Our DFT code, r²SCAN single point with electric field gradients (16 atoms, 768 k-points): 42 s on 16 vCPUs (Intel Xeon).", "Our DFT code, r²SCAN single point with electric field gradients (16 atoms, 392 k-points): 84 s on 4 vCPUs (Intel Xeon).", "Our DFT code, r²SCAN single point (16 atoms, 864 k-points): 56 s on 16 vCPUs (Intel Xeon).", "Together these used 32 vCPU-minutes."]}}